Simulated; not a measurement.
{"material": "amorphous SiO₂/largely crystalline HfO₂ with an oxide layer of 50% B and 50% Lu", "family": "dipole layers between amorphous silica and largely crystalline hafnia", "design": {"dopant": "B", "codopant": "Lu", "share": 50}, "added_cations_1e14_per_cm2": {"B": 3.63, "Lu": 3.63}, "method": "Learned potentials made this structure. NEP89 quenched the two films, and PET-MAD relaxed them, and then, with every mass set to 25 u, melted the middle of the stack at 5000 K, held it at 3200 K for 4.5 ps, cooled it to 1400 K in 9 ps and then to 100 K, and relaxed it. r²SCAN at 500 eV (PAW, Γ point, dipole correction) then relaxed it for up to 12 steps, towards 0.12 eV/Å. Atoms tagged 0 stayed where the potentials put them, and those tagged 2 moved as one body. The undoped stacks' and crystalline oxides' values were calculated beforehand in the DFT code, with the same PAW files. A threshold shift is the vacuum step of a blank, which is the same stack with a layer of HfO₂, less this stack's.", "check_against_measurements": "This method missed its check: for six elements, differences between mean shifts were 0.32 V off, where 0.25 was allowed and predicting no change gives 0.44. That supports a large change's direction, and not its size. The other quantities are unchecked. No measured shift was compared for B. No measured shift was compared for Lu.", "limits": "There is no silicon channel, gate metal or fixed charge, and the layer was put at the interface by hand. The potentials have no explicit long-range electrostatics. PET-MAD's energies favour large dipoles more than r²SCAN's do, so it probably exaggerates differences between layers. The slab's free faces can set its gap. The melt's height is fixed by an assumed volume for each oxide, which the added thickness mostly repeats.", "note": "This is one small glass. Its step scatters from glass to glass by 0.6 to 1.2 V, depending on the layer, so only the mean of many is a prediction. A state's shares are as the DFT code divides it among the atoms, and another division would give other shares.", "zero_of_the_shifts": "The blank only adds HfO₂ to HfO₂, which should shift nothing, yet its vacuum step lies 0.26 ± 0.05 V from that of the stack with no layer, for an unknown cause. So the zero of these shifts is unsure by about that much, and those from the blank were mostly more negative than the measured ones. This layer's mean shift is negative from the blank and positive from the stack with no layer, so the calculation doesn't show which way it moves a threshold.", "threshold_shift_of_all_cells_V": {"mean": -0.141, "standard_error": 0.079, "cells": 125, "mean_from_the_stack_with_no_layer": 0.133}, "r2SCAN": {"vacuum_step_hafnia_less_silica_eV": -1.383, "slab_gap_eV": 3.893, "highest_filled_state_shares": {"Si": 0.0, "O": 0.88, "Hf": 0.0, "B": 0.02, "Lu": 0.09}, "lowest_empty_state_shares": {"Si": 0.0, "O": 0.39, "Hf": 0.61, "B": 0.0, "Lu": 0.0}, "threshold_shift_V": 0.011, "largest_force_left_eV_per_angstrom": 0.06, "dopants": {"B": {"effective_coordination_number": 2.97, "oxygen_bond_angstrom": 1.377, "share_of_its_oxygens_on_Si": 0.17, "share_of_its_oxygens_on_Hf": 0.67}, "Lu": {"effective_coordination_number": 4.84, "oxygen_bond_angstrom": 2.179, "share_of_its_oxygens_on_Si": 0.18, "share_of_its_oxygens_on_Hf": 0.76}}, "Si_O_Si_bridges": 42, "oxygens_on_one_Si": 12, "O_O_bonds": 0}, "structure_from_the_learned_potentials": {"cell_angstrom": [10.5, 10.5, 29.0], "elements": "Si Si Si O Si O Si O O O O Si Si Si Si O O Si O Si Si O O Si O Si O O Si O O Si O Si O Si Si O Si Si Si O O O O O O O O Si O O O O Si O O O O O O O O O O O O O O O O O O Hf Hf O O O O O O O O O Hf O O O O O O O O Hf O O O Hf O Hf O O Hf O Hf Hf Hf O O O Hf O O Hf Hf O O Hf O O Hf Hf O O O Hf Hf O O Hf Hf O Hf O O O O Hf Hf O O Hf O O O O O O B O O O O O B Lu Lu O Lu Lu B B O O", "tags": "10111100011101110101110110100110100001000111000001010100100100000101011121111211211122212221211122121122112222222211222211212111121121211212122111111111111111111111", "positions_angstrom": [[5.699, 6.682, 13.293], [4.583, 10.281, 6.226], [4.53, 6.286, 10.582], [9.322, 10.34, 12.056], [10.09, 8.592, 17.151], [8.094, 4.072, 10.186], [7.96, 3.932, 8.612], [3.571, 0.845, 5.468], [2.392, 4.998, 7.73], [0.001, 3.626, 10.95], [5.769, 6.904, 9.741], [8.684, 6.851, 12.294], [2.43, 1.911, 5.985], [4.492, 0.685, 11.433], [4.213, 3.223, 10.413], [3.469, 0.613, 10.123], [4.439, 0.126, 7.829], [1.209, 2.568, 11.149], [9.932, 1.533, 7.485], [8.993, 3.899, 11.504], [10.123, 0.017, 10.657], [4.643, 6.895, 12.056], [4.771, 2.489, 9.007], [0.3, 8.354, 14.216], [4.774, 4.688, 10.582], [3.667, 1.329, 8.631], [3.136, 6.525, 9.826], [2.744, 3.464, 5.557], [8.448, 7.494, 6.783], [9.851, 7.57, 13.177], [6.007, 0.197, 11.09], [3.612, 7.319, 6.514], [6.311, 3.15, 14.752], [7.721, 10.218, 6.045], [0.664, 5.128, 5.865], [2.115, 6.365, 8.562], [6.062, 6.389, 8.252], [8.343, 2.656, 12.297], [2.249, 4.91, 6.106], [8.604, 1.15, 8.338], [9.87, 1.815, 5.881], [2.557, 3.177, 10.447], [0.084, 9.133, 9.977], [8.96, 7.235, 10.712], [9.361, 3.34, 5.544], [0.924, 1.578, 5.416], [7.606, 2.42, 8.153], [9.434, 7.773, 8.061], [8.337, 8.736, 5.743], [10.028, 7.649, 9.55], [4.711, 6.505, 7.392], [4.755, 2.349, 11.678], [7.852, 10.403, 7.658], [9.8, 8.696, 15.526], [9.651, 4.77, 6.287], [9.295, 4.494, 7.86], [0.696, 6.544, 9.336], [6.132, 10.405, 5.7], [3.072, 6.178, 5.457], [8.918, 5.247, 12.383], [4.128, 8.732, 5.927], [7.008, 7.414, 7.477], [8.808, 6.131, 5.953], [6.715, 4.896, 8.242], [2.352, 7.602, 7.523], [9.224, 9.892, 17.661], [8.712, 0.802, 5.302], [4.881, 7.218, 14.587], [2.51, 1.845, 7.612], [8.851, 0.775, 9.877], [7.195, 7.292, 12.836], [0.805, 1.105, 10.526], [8.667, 1.619, 23.625], [3.68, 6.561, 19.048], [8.624, 10.462, 19.563], [2.327, 6.045, 17.406], [2.733, 2.612, 14.849], [8.637, 3.369, 21.671], [9.473, 3.691, 17.75], [5.93, 5.088, 13.464], [0.982, 8.605, 23.698], [7.407, 8.424, 19.219], [7.267, 1.462, 16.672], [1.375, 3.806, 16.221], [4.792, 5.107, 22.155], [8.671, 8.611, 23.634], [8.634, 10.358, 21.679], [6.669, 3.809, 18.136], [5.911, 3.36, 21.858], [3.421, 1.611, 23.637], [8.64, 6.869, 21.669], [2.968, 5.032, 14.846], [0.667, 6.863, 21.869], [3.198, 6.875, 15.653], [5.493, 10.314, 18.346], [9.941, 5.118, 19.894], [3.423, 8.602, 23.625], [7.381, 6.86, 23.251], [4.468, 1.74, 19.965], [10.047, 5.115, 22.156], [7.447, 5.409, 19.499], [9.829, 8.726, 20.092], [7.376, 3.364, 23.251], [3.388, 6.84, 21.677], [8.8, 7.023, 19.59], [2.636, 2.152, 16.931], [10.047, 8.61, 22.168], [3.382, 10.364, 21.68], [3.382, 3.351, 21.671], [3.421, 5.098, 23.631], [10.048, 1.612, 22.163], [0.98, 1.613, 23.693], [0.978, 5.113, 23.689], [7.379, 10.362, 23.259], [7.594, 0.838, 12.104], [3.958, 0.292, 12.883], [0.659, 3.362, 21.872], [2.132, 10.358, 23.268], [6.232, 8.608, 23.683], [0.66, 10.36, 21.885], [8.472, 3.365, 19.455], [3.296, 3.519, 19.677], [6.226, 5.111, 23.68], [6.852, 0.518, 13.866], [8.668, 5.119, 23.622], [0.804, 4.812, 18.182], [0.84, 1.148, 14.222], [1.444, 0.536, 16.118], [0.796, 9.789, 13.672], [2.131, 6.854, 23.262], [5.914, 8.415, 17.796], [4.422, 8.286, 19.904], [4.79, 1.612, 22.161], [9.736, 1.601, 20.003], [6.228, 1.617, 23.684], [7.328, 1.582, 19.366], [9.828, 7.116, 17.785], [4.799, 8.606, 22.158], [5.754, 1.822, 17.927], [5.906, 10.361, 21.874], [4.11, 3.217, 17.848], [2.131, 3.358, 23.26], [5.913, 6.857, 21.86], [4.64, 5.011, 20.014], [4.402, 1.242, 16.365], [1.576, 7.57, 14.791], [1.306, 2.307, 12.724], [2.3, 0.409, 18.203], [1.604, 10.251, 17.236], [6.874, 8.796, 16.234], [1.158, 8.985, 17.404], [1.629, 3.003, 18.615], [5.656, 6.146, 18.059], [9.57, 1.572, 14.905], [6.462, 5.136, 18.564], [3.76, 10.249, 19.544], [8.368, 3.138, 15.898], [7.758, 4.946, 15.063], [8.041, 10.341, 15.549], [4.884, 1.625, 14.323], [6.674, 4.442, 14.426], [2.324, 3.938, 15.2], [2.145, 5.266, 19.684], [3.972, 7.911, 17.315]]}, "structure_after_r2SCAN": {"cell_angstrom": [10.5, 10.5, 29.0], "elements": "Si Si Si O Si O Si O O O O Si Si Si Si O O Si O Si Si O O Si O Si O O Si O O Si O Si O Si Si O Si Si Si O O O O O O O O Si O O O O Si O O O O O O O O O O O O O O O O O O Hf Hf O O O O O O O O O Hf O O O O O O O O Hf O O O Hf O Hf O O Hf O Hf Hf Hf O O O Hf O O Hf Hf O O Hf O O Hf Hf O O O Hf Hf O O Hf Hf O Hf O O O O Hf Hf O O Hf O O O O O O B O O O O O B Lu Lu O Lu Lu B B O O", "tags": "10111100011101110101110110100110100001000111000001010100100100000101011121111211211122212221211122121122112222222211222211212111121121211212122111111111111111111111", "positions_angstrom": [[5.933, 6.505, 13.282], [4.583, 10.281, 6.226], [4.559, 6.258, 10.598], [9.463, 10.195, 11.992], [10.537, 8.232, 17.007], [8.111, 4.03, 10.188], [7.96, 3.932, 8.612], [3.571, 0.845, 5.468], [2.392, 4.998, 7.73], [0.045, 3.506, 10.881], [5.771, 6.905, 9.739], [8.865, 6.736, 12.255], [2.43, 1.911, 5.985], [4.558, 0.64, 11.389], [4.249, 3.198, 10.42], [3.507, 0.578, 10.11], [4.439, 0.126, 7.829], [1.28, 2.502, 11.139], [9.932, 1.533, 7.485], [9.059, 3.792, 11.462], [10.235, -0.054, 10.595], [4.809, 6.761, 12.103], [4.771, 2.489, 9.007], [0.66, 8.11, 14.055], [4.803, 4.664, 10.565], [3.667, 1.329, 8.631], [3.148, 6.519, 9.848], [2.744, 3.464, 5.557], [8.448, 7.494, 6.783], [10.129, 7.383, 13.053], [6.079, 0.164, 11.039], [3.612, 7.319, 6.514], [6.585, 2.935, 14.703], [7.721, 10.218, 6.045], [0.664, 5.128, 5.865], [2.115, 6.365, 8.562], [6.062, 6.389, 8.252], [8.435, 2.532, 12.254], [2.249, 4.91, 6.106], [8.604, 1.15, 8.338], [9.87, 1.815, 5.881], [2.601, 3.146, 10.439], [0.181, 9.084, 9.882], [9.019, 7.197, 10.686], [9.361, 3.34, 5.544], [0.924, 1.578, 5.416], [7.606, 2.42, 8.153], [9.434, 7.773, 8.061], [8.337, 8.736, 5.743], [10.063, 7.614, 9.52], [4.711, 6.505, 7.392], [4.806, 2.293, 11.651], [7.852, 10.403, 7.658], [10.204, 8.395, 15.399], [9.651, 4.77, 6.287], [9.295, 4.494, 7.86], [0.695, 6.482, 9.313], [6.132, 10.405, 5.7], [3.072, 6.178, 5.457], [9.071, 5.138, 12.334], [4.128, 8.732, 5.927], [7.008, 7.414, 7.477], [8.808, 6.131, 5.953], [6.715, 4.896, 8.242], [2.352, 7.602, 7.523], [9.73, 9.538, 17.57], [8.712, 0.802, 5.302], [5.181, 7.029, 14.616], [2.51, 1.845, 7.612], [8.932, 0.732, 9.861], [7.399, 7.18, 12.838], [0.906, 1.034, 10.508], [9.216, 1.164, 23.518], [4.21, 6.144, 18.969], [9.152, 10.05, 19.463], [2.739, 5.715, 17.358], [3.155, 2.319, 14.766], [9.186, 2.915, 21.564], [9.948, 3.293, 17.655], [6.217, 4.919, 13.45], [1.532, 8.15, 23.592], [7.916, 7.994, 19.087], [7.682, 1.101, 16.504], [1.818, 3.461, 16.181], [5.34, 4.652, 22.048], [9.22, 8.157, 23.528], [9.183, 9.904, 21.572], [7.18, 3.394, 17.989], [6.46, 2.906, 21.752], [3.97, 1.157, 23.53], [9.189, 6.415, 21.563], [3.344, 4.761, 14.808], [1.216, 6.409, 21.763], [3.491, 6.605, 15.613], [5.972, 9.881, 18.214], [10.466, 4.695, 19.794], [3.972, 8.148, 23.518], [7.93, 6.406, 23.145], [4.975, 1.282, 19.845], [10.596, 4.661, 22.05], [7.958, 4.967, 19.394], [10.356, 8.276, 19.987], [7.925, 2.91, 23.144], [3.937, 6.386, 21.57], [9.302, 6.61, 19.47], [3.081, 1.769, 16.845], [10.596, 8.156, 22.061], [3.931, 9.909, 21.574], [3.932, 2.897, 21.565], [3.97, 4.644, 23.524], [10.597, 1.158, 22.057], [1.529, 1.159, 23.587], [1.527, 4.658, 23.582], [7.928, 9.908, 23.152], [7.742, 0.701, 11.985], [4.048, 0.19, 12.835], [1.208, 2.908, 21.766], [2.681, 9.904, 23.162], [6.781, 8.154, 23.576], [1.21, 9.906, 21.778], [8.975, 2.937, 19.347], [3.826, 3.082, 19.58], [6.775, 4.657, 23.574], [7.144, 0.244, 13.77], [9.217, 4.665, 23.515], [1.309, 4.4, 18.124], [1.252, 0.899, 14.122], [1.907, 0.173, 15.974], [1.094, 9.562, 13.497], [2.68, 6.4, 23.155], [6.427, 7.987, 17.655], [4.968, 7.856, 19.837], [5.34, 1.158, 22.054], [10.267, 1.164, 19.898], [6.778, 1.163, 23.577], [7.851, 1.15, 19.217], [10.264, 6.76, 17.637], [5.348, 8.152, 22.052], [6.224, 1.387, 17.816], [6.455, 9.907, 21.768], [4.602, 2.799, 17.74], [2.68, 2.904, 23.153], [6.462, 6.402, 21.754], [5.186, 4.557, 19.909], [4.822, 0.835, 16.269], [1.939, 7.3, 14.594], [1.428, 2.255, 12.712], [2.769, -0.017, 18.063], [2.075, 9.86, 17.071], [7.392, 8.44, 16.118], [1.634, 8.58, 17.196], [2.135, 2.582, 18.542], [6.164, 5.732, 17.962], [9.993, 1.277, 14.852], [6.97, 4.712, 18.455], [4.238, 9.789, 19.408], [8.711, 2.867, 15.832], [8.081, 4.69, 15.008], [8.461, 10.029, 15.354], [5.246, 1.335, 14.272], [6.965, 4.23, 14.389], [2.748, 3.633, 15.153], [2.692, 4.822, 19.599], [4.432, 7.531, 17.295]]}, "run_times": ["melt and quench of 2 cells with the learned potential PET-MAD, 64 runs (164 atoms): 3,859 to 5,714 s each on 4 vCPUs (AMD EPYC, Intel Xeon).", "r²SCAN relaxation, 127 runs (164 atoms): 118 to 786 s each on 16 vCPUs (AMD EPYC, Intel Xeon).", "HSE06 single point, 4 runs (164 atoms): 453 to 815 s each on 16 vCPUs (AMD EPYC, Intel Xeon)."]}